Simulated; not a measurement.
{"compound": "Pd(C8H11O2)2", "formula": "C16H22O4Pd", "g_per_mol": 384.8, "ligands_with_charges_guessed_from_their_bond_lengths": {"C8H11O2": "CC(=O)C1=C([O-])CCCC1, bound by 2 O"}, "crystal": "The start is a measured structure (at 115 K, Assim et al., 2016, doi:10.1039/C6RA22887A; COD 7226952). As it's used here, it's in Pbca and is made of molecules, with 4 C16H22O4Pd in a primitive cell.", "method": "Plane-wave PAW DFT in VASP 6.6.1, at 520 eV, without spin–orbit coupling. rev-vdW-DF2 relaxed the crystal, with its cell and in its starting symmetry unless a mode at Γ proved clearly unstable, and the free molecule. r²SCAN-D4, r²SCAN+rVV10 and, in all but the dearest crystals, PBE0-D4 are single points on those structures. The compound is taken to stay this crystal and to evaporate whole: melting, other crystal forms, the loss of a ligand and decomposition weren't calculated, so a value doesn't show that it can be sublimed. Each molecule is in a cube that keeps it over 9 Å from its images, with a dipole correction. The crystal's k-mesh is 3×2×1 for its energies, in a primitive cell of 6.6×14.0×15.8 Å, and repeats over at least 10.5 Å for its relaxation. PBE0's exact exchange is cut off at 7 Å in both phases. No larger or smaller molecule was tried in the vapour. Every method shares rev-vdW-DF2's harmonic vibrations. The crystal has no thermal expansion or disorder, which overstates the entropy of sublimation and the pressure. The gas is ideal, with one conformer and any mirror image. Above its melting point the real pressure is the liquid's, which is lower. The vibrations come from finite differences, of 0.007 Å in the gas and 0.007 Å in the crystal, in a cell of 344 atoms at one k-point, with Phonopy and no dipole–dipole correction. Imaginary modes count as real, and none as under 8 cm⁻¹. By our own approximation, each group that can turn has a weak further spring, so that its entropy tends to a free rotor's and doesn't grow without limit.", "known_errors": ["In a check against measurements, rev-vdW-DF2 met our marks for enthalpies and temperatures, but missed our mark for changes between like compounds. They're mostly halides, carbonyls, cyclopentadienyls and β-diketonates, with no amide or alkoxide. Some vibrations, single points and gases' shapes were redone after its first scores.", "On 69 measured crystals the enthalpy's mean error was 13% in rev-vdW-DF2, 13% in r²SCAN-D4, 19% in r²SCAN+rVV10 and 11% in PBE0-D4, with biases of +8%, +3%, +17% and +3%. Part of that is the measurements', as two of one compound differ by 13% on average, in the 39 that have several. In rev-vdW-DF2 the change between 92 like pairs was off by 14 kJ/mol (81% of its mean size), with the right sign in 40 of the 53 changes of 10 kJ/mol or more.", "On 29, the kelvins at which a measured pressure is reached were off by 8%, 12%, 8% and 12%, in that order of methods, and the pressures by a mean 1.0, 1.6, 1.0 and 1.7 powers of ten. For the 16 metal-organics, hypothetical packings included, log10 of the calculated pressure over the measured one averaged +1.2, +1.9, +0.1 and +2.4, and 9 M(acac)3's entropies of sublimation were 12 to 20% too high, which r²SCAN+rVV10's high enthalpies offset.", "Hypothetical packings were off by 24% in 25 enthalpies and 15% in 6 temperatures, in rev-vdW-DF2. The worst temperature, ZrBr4's, was off by -44%.", "A second DFT program, our DFT code, repeated 44 early crystals' static energies on the same structures. It differed by a mean 1.5% in r²SCAN+rVV10, but was always lower in rev-vdW-DF2: by 4 to 7% for compounds with carbon, and by up to 18% for halides.", "In small crystals, 680 eV (six tested) or finer grids (five) moved the static energies by 0.6% at most. Another 3 Å on the least vacuum and the mesh's least repeat (eleven) moved them by up to 0.3%, or 2% in SbI3. A larger cell for the vibrations moved six crystals' entropies by up to 1.6%, and their lowest optical modes by up to 7%, but in 39 whose first cell had forces of over 0.04 eV/Å it moved the entropy by up to 6%, and in 17 of those a low mode by 10 to 58%. ", "For a random 30 early molecules of over 35 atoms, a longer search of the gas's shapes, from another seed, gained at most 0.6 kJ/mol (0.3% of the static energy). "], "spin": {"net_unpaired_electrons": "0", "about": "No other spin of the crystal's own molecule was calculated."}, "sublimation": [{"change": "Pd(C8H11O2)2, crystal → Pd(C8H11O2)2, gas", "static_energy_kJ_per_mol": {"rev-vdW-DF2": 166.8, "r²SCAN-D4": 156.2, "r²SCAN+rVV10": 174.7, "PBE0-D4": 150.2, "range": "24.5 kJ/mol, 15% of their mean size"}, "enthalpy_at_298_K_kJ_per_mol": {"rev-vdW-DF2": 163.2, "r²SCAN-D4": 152.6, "r²SCAN+rVV10": 171.2, "PBE0-D4": 146.6, "range": "24.6 kJ/mol, 16% of their mean size"}, "entropy_at_298_K_and_1_bar_J_per_mol_K": 246, "zero_point_change_kJ_per_mol": -2.9}], "vapour_pressure_over_the_crystal": {"°C": [25, 225, 275, 325], "log10_Pa": {"r²SCAN-D4": [-8.9, 1.8, 3.2, 4.4], "r²SCAN+rVV10": [-12.1, -0.2, 1.4, 2.8], "PBE0-D4": [-7.8, 2.4, 3.8, 4.9]}, "K_at_which_it_is_133_Pa_(1_Torr)": {"rev-vdW-DF2": 546, "r²SCAN-D4": 510, "r²SCAN+rVV10": 573, "PBE0-D4": 489, "range": "84 K, 16% of their mean size"}}, "parts_of_the_first_static_energy_kJ_per_mol": {"parting_the_rigid_molecules_in_rev-vdW-DF2": 169.3, "their_relaxing_in_the_gas_in_rev-vdW-DF2": -2.5, "the_D4_term_of_r²SCAN-D4": 92.0, "the_D4_term_of_PBE0-D4": 156.9}, "in_rev-vdW-DF2": {"mean_bonds_Å": {"measured": {"Pd–O": 1.967}, "relaxed_crystal": {"Pd–O": 1.984}, "gas": {"Pd–O": 1.98}}, "crystal": {"density_g_per_cm3": 1.743, "short_contacts_between_molecules_Å": {"H···H": 2.0, "O···H": 2.51, "C···H": 2.95, "Pd···C": 3.67}, "lowest_optical_modes_at_Γ_cm-1": "32 32 32 35 36 40 44 47 48 48 49 49", "space_group": "Pbca", "hall_symbol": "-P 2ac 2ab", "cell_Å_and_degrees": [6.611, 15.833, 14.007, 90.0, 90.0, 90.0], "fractional_sites": "Pd 0.5000 0.0000 0.5000; O 0.3106 0.9369 0.4162; O 0.3507 0.1076 0.4836; C 0.1495 0.9686 0.3779; C 0.1869 0.1168 0.4338; C 0.0807 0.0532 0.3843; C 0.0311 0.9053 0.3201; C 0.1145 0.2075 0.4347; C 0.8858 0.0751 0.3317; C 0.9512 0.2288 0.3619; C 0.7928 0.1591 0.3625; H 0.1149 0.8455 0.3172; H 0.0038 0.9279 0.2467; H 0.8815 0.8941 0.3528; H 0.2486 0.2484 0.4270; H 0.0568 0.2202 0.5076; H 0.9135 0.0761 0.2536; H 0.7729 0.0247 0.3439; H 0.8865 0.2909 0.3800; H 0.0187 0.2346 0.2900; H 0.6647 0.1743 0.3151; H 0.7298 0.1525 0.4351"}, "gas": {"Pd(C8H11O2)2": {"search": "The learned potential OrbMol-v2 relaxed 16 shaken starts, with any groups turned, and no other isomer tried. DFT relaxed the shape that it has in the crystal's start, and the potential's lowest. They ended within 0.3 kJ/mol.", "ligand_atoms_at_bonding_distance": "Pd has 4 O", "dipole_D": 0.0, "symmetry_within_0.3_Å": {"symmetry_number": 1}, "lowest_modes_cm-1": "20 37 55 65 91 92 106 132 149 153 164 171", "structure_Å": "Pd 0.000 0.000 0.000; O -0.069 0.719 -1.844; O 0.069 -0.719 1.844; O -1.474 1.166 0.622; O 1.474 -1.166 -0.622; C -0.920 1.591 -2.257; C 0.920 -1.591 2.257; C -2.138 1.978 -0.128; C 2.138 -1.978 0.128; C -1.952 2.209 -1.508; C 1.952 -2.209 1.508; C -0.731 1.949 -3.713; C 0.731 -1.949 3.713; C -3.218 2.703 0.655; C 3.218 -2.703 -0.655; C -2.851 3.199 -2.243; C 2.851 -3.199 2.243; C -3.798 3.925 -0.047; C 3.798 -3.925 0.047; C -4.129 3.561 -1.488; C 4.129 -3.561 1.488; H 0.186 1.475 -4.081; H -0.669 3.039 -3.854; H -1.583 1.593 -4.315; H -0.186 -1.475 4.081; H 0.669 -3.039 3.854; H 1.583 -1.593 4.315; H -2.792 2.949 1.641; H -4.018 1.963 0.848; H 2.792 -2.949 -1.641; H 4.018 -1.963 -0.848; H -2.291 4.133 -2.450; H -3.124 2.791 -3.229; H 2.291 -4.133 2.450; H 3.124 -2.791 3.229; H -4.689 4.281 0.496; H -3.064 4.752 -0.035; H 4.689 -4.281 -0.496; H 3.064 -4.752 0.035; H -4.640 4.389 -2.004; H -4.823 2.700 -1.494; H 4.640 -4.389 2.004; H 4.823 -2.700 1.494"}}}, "run_times": ["r²SCAN single point on a molecule, to choose its spin, in VASP (43 atoms): 69 s on 16 vCPUs (AMD EPYC).", "rev-vdW-DF2 relaxation of a crystal and its cell in VASP (172 atoms): 1,294 s on 16 vCPUs (AMD EPYC).", "rev-vdW-DF2 force constants of a crystal by finite differences in VASP, 11 runs (344 atoms): 1,778 to 7,984 s each on 32 vCPUs (AMD EPYC, Intel Xeon).", "phonons and free energies from the force constants, in Phonopy (172 atoms): 7 s on 4 vCPUs (AMD EPYC).", "single points on a crystal, up to r²SCAN+rVV10, in VASP (172 atoms): 876 s on 16 vCPUs (AMD EPYC).", "single points on a crystal, up to PBE0, in VASP (172 atoms): 3,694 s on 32 vCPUs (AMD EPYC).", "rev-vdW-DF2 single point on a molecule in its crystal's shape, in VASP (43 atoms): 189 s on 16 vCPUs (AMD EPYC).", "a search of a molecule's shapes, with the learned potential OrbMol-v2 (43 atoms): 110 s on 8 vCPUs (AMD EPYC).", "rev-vdW-DF2 relaxation of a molecule in VASP, 2 runs (43 atoms): 564 to 1,232 s each on 16 vCPUs (AMD EPYC).", "rev-vdW-DF2 force constants of a molecule by finite differences in VASP, 3 runs (43 atoms): 2,165 to 3,361 s each on 16 vCPUs (AMD EPYC, Intel Xeon).", "single points on a molecule, up to r²SCAN+rVV10, in VASP (43 atoms): 301 s on 16 vCPUs (Intel Xeon).", "single points on a molecule, up to PBE0, in VASP (43 atoms): 338 s on 16 vCPUs (AMD EPYC)."]}